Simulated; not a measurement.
{"formula": "PdPt14Sn", "space_group": "Amm2", "property": "electric field gradients and quadrupole couplings", "method": {"name": "r²SCAN", "program": "our DFT code", "known_error": "These runs use's own PAW data, which differ from the ground state's."}, "notes": ["The gradients are for atoms at rest. Vzz is the tensor's principal value of largest size. A coupling is the size of eQVzz/h, for the isotope's tabulated quadrupole moment Q (Stone, IAEA, INDC(NDS)-0833, 2021). A site's number counts its element's sites in the structure's order.", "Spin–orbit coupling is left out, which can move the gradients at and beside Pt and Sn. In our tests it moved some heavy elements' by next to nothing, and Bi's in Bi₂Se₃ by over half."], "caution": "Some of these results are doubtful; see the notes after them.", "values": {"sites": {"Pd": {"Vzz_1e21_V_per_m2": 4.54, "asymmetry": 0.26, "isotope": "105Pd", "quadrupole_coupling_size_MHz": 72.5, "highest_NQR_line_MHz": 21.5}, "Pt1": {"Vzz_1e21_V_per_m2": -5.85, "asymmetry": 0.1, "Vzz_axis": "along a"}, "Pt2": {"Vzz_1e21_V_per_m2": 3.3, "asymmetry": 0.81, "Vzz_axis": "along c"}, "Pt3": {"Vzz_1e21_V_per_m2": -1.87, "asymmetry": 0.13, "Vzz_axis": "at 77° to its shortest bond (to Pt)"}, "Pt4": {"Vzz_1e21_V_per_m2": -3.81, "asymmetry": 0.03, "Vzz_axis": "along a"}, "Pt5": {"Vzz_1e21_V_per_m2": 6.86, "asymmetry": 0.69, "Vzz_axis": "towards a neighbouring Sn"}, "Pt6": {"Vzz_1e21_V_per_m2": 2.49, "asymmetry": 0.35, "Vzz_axis": "at 37° to its shortest bond (to Pt)"}, "Pt7": {"Vzz_1e21_V_per_m2": -2.51, "asymmetry": 0.08, "Vzz_axis": "at 74° to its shortest bond (to Pt)"}, "Sn": {"Vzz_1e21_V_per_m2": 0.36, "asymmetry": 0.15}}}, "structure": {"cell": {"a": 9.316, "b": 5.535, "c": 9.64}, "sites": [["Pd", "2a", 0, 0, 0], ["Pt", "2b", 0.5, 0, 0.1702], ["Pt", "2b", 0.5, 0, 0.6699], ["Pt", "4c", 0.2491, 0, 0.3345], ["Pt", "4c", 0.25, 0, 0.835], ["Pt", "4d", 0, 0.2492, 0.7505], ["Pt", "4e", 0.5, 0.2501, 0.42], ["Pt", "8f", 0.2496, 0.2494, 0.0851], ["Sn", "2a", 0, 0, 0.5012]], "relaxed_in": "r²SCAN", "starting_structure": "a calculated one from the Alexandria database"}, "ground_state": {"method": "r²SCAN", "program": "our DFT code", "energy_above_hull_meV_per_atom": 41, "magnetic_order": "none"}, "notes_on_the_results": {"notes": ["At Pt3, a coarser mesh of k-points changes the gradient by 11%.", "At Pt7, a coarser mesh of k-points changes the gradient by 7%.", "By Löwdin's projections in our DFT code, Pt1's d orbitals hold 8.98 electrons, and dxy + dx²−y² − (dxz + dyz)/2 − dz² is −0.12, with z along the axis of Vzz; Pt4's d orbitals hold 8.96 electrons, and dxy + dx²−y² − (dxz + dyz)/2 − dz² is −0.10, with z along the axis of Vzz; Pt5's d orbitals hold 9.02 electrons, and dxy + dx²−y² − (dxz + dyz)/2 − dz² is −0.02, with z along the axis of Vzz. These counts move charge from anions to cations, so they compare only between sites with like neighbours, and to about 0.03 electron. A positive imbalance makes Vzz more positive, but uneven p orbitals, which aren't counted, often outweigh it.", "The gradient at Pd, Pt1, Pt2, Pt3, Pt4, Pt5, Pt6 and Pt7 is what is left of large parts that cancel. In our repeats of gradients over 0.3 × 10²¹ V/m² that passed our other checks, our DFT code's and VASP's sizes differed by over a quarter at 3 of 36 sites of Pd.", "At Pd and Sn, a coarser mesh of k-points may change the gradient by up to a quarter, or by 0.04 × 10²¹ V/m² where it is small.", "We haven't compared a gradient at Pt1, Pt2, Pt3, Pt4, Pt5, Pt6 and Pt7 with measurement, so the known error doesn't cover it.", "Where the asymmetry is near 1, Vzz's sign and axis say little.", "The remaining notes are on the crystal's structure and ground state.", "Started from a learned potential's guess instead, DFT relaxes the crystal into another form, with space group Cmmm and 15.70 Å³ per atom, which is 18 meV per atom lower, and which the energy above the hull doesn't count."]}, "run_times": {"this_property": ["Our DFT code, r²SCAN single point with electric field gradients (16 atoms, 768 k-points): 3.2 min on 4 vCPUs (Intel Xeon).", "Our DFT code, r²SCAN single point with electric field gradients on a coarser k-mesh as a check (16 atoms, 384 k-points): 3.0 min on 4 vCPUs (Intel Xeon).", "Our DFT code, r²SCAN single point (16 atoms, 864 k-points): 1.9 min on 16 vCPUs (Intel Xeon).", "Together these used 56 vCPU-minutes."]}}